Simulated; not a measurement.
{"formula": "Ga2Sn2S5", "space_group": "Pna2_1", "property": "relaxed structure and ground state", "method": {"name": "revPBE+D3", "program": "dft", "in_general": "The crystal is relaxed with density functional theory in a plane-wave PAW code, using revPBE+D3, with spin. That is revPBE, a GGA functional, with the D3(BJ) correction for dispersion forces. DFT starts from a learned potential's guess (PET-MAD or PET-OMat) where that lies near the starting structure, and from the starting structure too where the guess goes far. A few collinear magnetic orders are tried wherever a moment survives, and the relaxation keeps the starting symmetry unless such an order lowers it. All this is at 0 K, for perfectly ordered crystals, without zero-point energy, spin–orbit coupling or a Hubbard U."}, "structure": {"cell": {"a": 12.182, "b": 6.15, "c": 10.75}, "sites": [["Ga", "4a", 0.1793, 0.1347, 0], ["Ga", "4a", 0.2333, 0.6286, 0.1718], ["Sn", "4a", 0.0197, 0.443, 0.5227], ["Sn", "4a", 0.053, 0.0566, 0.3061], ["S", "4a", -0.0019, 0.1322, 0.0603], ["S", "4a", 0.057, 0.634, 0.2515], ["S", "4a", 0.1704, 0.9421, 0.8185], ["S", "4a", 0.2127, 0.4849, 0.6526], ["S", "4a", 0.2246, 0.4886, 0.9757]], "relaxed_in": "revPBE+D3", "starting_structure": "a measured one from the Crystallography Open Database", "before_relaxation": {"space_group": "Pna2_1", "cell": {"a": 12.41, "b": 6.22, "c": 10.88}, "sites": [["Ga", "4a", 0.1804, 0.145, 0], ["Ga", "4a", 0.2321, 0.6374, 0.1695], ["Sn", "4a", 0.0212, 0.4455, 0.527], ["Sn", "4a", 0.0452, 0.0508, 0.3004], ["S", "4a", 0.0031, 0.138, 0.0578], ["S", "4a", 0.0595, 0.6377, 0.246], ["S", "4a", 0.1711, 0.964, 0.8156], ["S", "4a", 0.2142, 0.4879, 0.6471], ["S", "4a", 0.2271, 0.4934, 0.9778]]}}, "values": {"volume_Å3_per_atom": 22.37, "density_g_per_cm3": 4.43, "formation_energy_eV_per_atom": -0.654, "band_gap_eV": 1.45, "least_direct_gap_eV": 1.5, "magnetic_order": "none"}, "measured": ["Measured at an unlisted temperature: a = 12.410 Å, b = 6.220 Å and c = 10.880 Å (Acta Crystallographica C 39, 814, 1983; COD 2020143). The relaxed volume is 4.1% smaller. In the measured cell, the relaxed fractional coordinates put every atom within 0.14 Å of its measured place."], "notes_on_the_results": {"notes": ["Relaxed Ga₂Sn₂S₅: space group Pna2_1, 36 atoms in the primitive cell, 22.37 Å³ per atom, 4.43 g/cm³", "Neighbours: Ga1 and Ga2 have 4 S at 2.26 to 2.31 Å [GaS₄ tetrahedron, angles 101 to 118°]. Sn1 has 5 S at 2.65 to 3.18 Å and 1 Sn at 3.35 Å [1 more S at 3.57 Å]. Sn2 has 6 S at 2.67 to 3.33 Å and 1 Sn at 3.35 Å [1 more S at 3.60 Å]. S1 has 1 Ga at 2.30 Å and 3 Sn (1 at 2.65, 1 at 2.77 and 1 at 3.03 Å). S2 has 1 Ga at 2.31 Å and 3 Sn (2 at 2.67 and 1 at 3.18 Å). S3 has 2 Ga at 2.28 and 2.29 Å (108° apart) and 1 Sn at 2.72 Å. S4 has 2 Ga at 2.30 Å (106° apart) and 2 Sn at 2.75 and 3.33 Å. S5 has 2 Ga at 2.26 and 2.28 Å (106° apart) and 2 Sn at 3.05 and 3.29 Å. The shortest Ga–Sn distance is 3.50 Å and Ga–Ga 3.62 Å.", "Formation energy: −0.654 eV per atom, from α-Ga (space group Cmce), white Sn (space group I4_1/amd; revPBE+D3 puts this form 96 meV per atom lower than grey Sn) and orthorhombic S₈ (space group Fddd).", "Magnetism: no moments survive from a start with parallel spins.", "Band gap (revPBE+D3): 1.45 eV, indirect, from a point near k = (0, 0.25, 0) to a point near k = (0.37, 0.33, 0). At their nearest, the two edges' k-points lie 0.21 Å⁻¹ apart. The least direct gap is 1.50 eV, at a point near k = (0, 0.3, 0). Here k is in the reciprocal axes of the conventional cell."]}, "run_times": {"this_calculation": ["The learned potential PET-MAD, first guess at the structure, which DFT may not use (36 atoms): 17 s on 4 vCPUs (AMD EPYC).", "revPBE+D3 single point (36 atoms, 12 k-points, spin-polarised): 80 s on 4 vCPUs (Intel Xeon).", "revPBE+D3 single point (36 atoms, 54 k-points): 19 s on 16 vCPUs (AMD EPYC).", "revPBE+D3 relaxation (36 atoms, 12 k-points, 7 steps): 15 s on 16 vCPUs (AMD EPYC).", "revPBE+D3 single point with band energies, 3 runs (36 atoms, 12 k-points): from 28 s (bands at 49 k-points) to 34 s (bands at 39 k-points) on 16 vCPUs, summing to 91 s.", "revPBE+D3 single point with band energies (36 atoms, 12 k-points, bands at 7 k-points): 48 s on 4 vCPUs (Intel Xeon).", "s-dftd3, D3 dispersion energies at several volumes (36 atoms): 1 s on 4 vCPUs (Intel Xeon).", "Together these used 43 vCPU-minutes."]}}